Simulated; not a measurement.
{"property": "binding energies and charge levels of a defect pair", "host": "4H-SiC", "formula": "SiC", "space_group": "P6_3mc", "defect": "an interstitial H next to an interstitial N", "symbol": "H_i–N_i", "method": "The defects' values and the gaps are calculated by DFT, and not measured. The main ones are the hybrid HSE06's, with r²SCAN's beside them where those were obtained. The program is the DFT code, a plane-wave PAW code, at 420 eV, with one mean-value k-point in each supercell. In every functional the cell is held at r²SCAN's lattice, and the host's sites and the distances between them are r²SCAN's. At each charge r²SCAN relaxed many starts in the small cell (sites, bonds made or broken, spins and random moves), and the best of those in the main cell. HSE06 then relaxed the best few at the charges that might be stable, with further starts where a carrier might settle on one atom. In the main cell the lowest states' energies add r²SCAN's change from that k-point to a 2×2×2 mesh. Charged cells have Kumagai and Oba's correction (Phys. Rev. B 89, 195205), by our own code, with the static permittivity. Band edges are the perfect crystal's in the same functional, a hybrid's from a coarse mesh plus r²SCAN's change to a fine one, and they aren't shifted to the measured gap. As a check of the size, r²SCAN's lowest structures were relaxed again in the large cell. There is no spin–orbit coupling, dispersion term or vibrational energy. Each run's spin is collinear and fixed. Open shells with no net spin were tried only on dangling bonds in a covalent crystal, or where some moments had turned over by themselves. Holes on separate anions were mostly tried only with parallel spins, so their net spin is undecided.", "known_error": "Against 60 measured levels of pairs, most of them in Si and none a deep one in an oxide, this method's HSE06 missed by 0.09 eV on average and by at most 0.42, so close levels or spins may be in the wrong order, and 14 of the 60 came out metastable or at or beyond a band's edge. Against 18 measured binding energies HSE06 missed by 0.21 eV on average and by at most 0.74, nearly always binding too strongly. Other functionals' values weren't checked against measurements. Levels in wide-gap oxides and nitrides are probably less sure, since they move with the share of exact exchange. The large cell moved about 95% of r²SCAN's levels and bindings by 0.09 eV or less, though it tends to move a layered host's further. Searching 61 defects again, with three times the random moves, found a lower state in HSE06 for 5 of them, by 0.2 to 0.5 eV, and at 7 of 183 stable charges.", "definitions": "The two parts are nearest neighbours of their kinds of site, and an interstitial lies beside its partner or on an atom beside it. A binding energy is the separate parts' energy less the pair's, so it's positive where they attract. At a fixed charge the parts share it in the cheapest way that their counted states allow, which may leave a hole (h⁺) or an electron (e⁻) to the crystal. At a given Fermi level each has its own stable charge, and electrons come and go at that level. A neutral defect is the lowest of its neutral state and its charged ones with their carriers given to the crystal, at the band's edge or self-trapped. Each charge has the lowest sites, shape and spin that were found for it, so a level may join states on unlike sites. Levels are thermodynamic. Stable charges, structures and unlabelled values are HSE06's. A level at or just beyond an edge is of a localised state, and may lie inside the real gap, above all where HSE06's is too narrow. Another functional's values are for the same charges, from its own valence band, and may lie outside its own gap. They're left out where no such state was obtained in it, or its lowest isn't counted. A state isn't counted if a carrier has over 30% of its weight spread on the far half of the atoms, so shallow, hydrogen-like levels are missing, and such a donor or acceptor shows as charged across the gap. Nor is one in which the host breaks down at an extreme charge, by joining its anions with more holes than the parts bring or by further atoms leaving their sites, though most that have a milder charge's shape do count, as do most pairs with v_O at +2. Such states weren't searched in full. A state's energy is its cell's less the perfect cell's, with its electrons exchanged at the valence band's top and no reservoir for its atoms. Its nearest atoms are in Å from its middle. An atom's moment is the spin in its share of the cell, which can be a neighbour's dangling bond's. A small v is a vacancy.", "notes_with_values_in_HSE06_unless_they_name_another_method": ["Some of these results are doubtful; see the notes after them."], "band_gap_eV": {"HSE06": 3.14, "r2SCAN": 2.6}, "binding_energies": {"at_fixed_charge": [{"reaction": "H_i(+1) + N_i(0) → H_i–N_i(+1)", "binding_eV": {"HSE06": 2.09, "r2SCAN": 2.07, "r2SCAN_in_the_large_cell": 2.03}}, {"reaction": "H_i(+1) + N_i(-1) → H_i–N_i(0)", "binding_eV": {"HSE06": 3.52, "r2SCAN": 3.47, "r2SCAN_in_the_large_cell": 3.39}}], "by_fermi_level_in_HSE06": [{"fermi_level": "the valence band's top", "reaction": "H_i(+1) + N_i(+2) + 2 e⁻ → H_i–N_i(+1)", "binding_eV": {"HSE06": 1.01}}, {"fermi_level": "mid-gap", "reaction": "H_i(+1) + N_i(0) + e⁻ → H_i–N_i(0)", "binding_eV": {"HSE06": 3.05}}, {"fermi_level": "the conduction band's bottom", "reaction": "H_i(-1) + N_i(-1) → H_i–N_i(0) + 2 e⁻", "binding_eV": {"HSE06": 0.78}}], "between_neutral_defects_in_HSE06": {"binding_eV": {"HSE06": 3.81}, "with_their_carriers_in_the_crystal": []}}, "stable_charges_in_HSE06": [1, 0], "charge_transition_levels": [{"transition": "(+1/0)", "above_valence_band_eV": {"HSE06": 0.62, "r2SCAN": 0.31, "r2SCAN_in_the_large_cell": 0.31}, "below_conduction_band_in_HSE06_eV": 2.52}], "parts_alone": {"H_i": {"stable_charges_in_HSE06": [1, -1], "charge_transition_levels": [{"transition": "(+1/-1)", "above_valence_band_eV": {"HSE06": 1.77, "r2SCAN": 1.34, "r2SCAN_in_the_large_cell": 1.34}, "below_conduction_band_in_HSE06_eV": 1.37}], "levels_of_metastable_charges_between": [{"transition": "(+1/0)", "above_valence_band_eV": {"HSE06": 2.34, "r2SCAN": 1.88, "r2SCAN_in_the_large_cell": 1.88}, "below_conduction_band_in_HSE06_eV": 0.8}, {"transition": "(0/-1)", "above_valence_band_eV": {"HSE06": 1.2, "r2SCAN": 0.81, "r2SCAN_in_the_large_cell": 0.8}, "below_conduction_band_in_HSE06_eV": 1.94}]}, "N_i": {"stable_charges_in_HSE06": [2, 1, 0, -1], "charge_transition_levels": [{"transition": "(+2/+1)", "above_valence_band_eV": {"HSE06": 0.12, "r2SCAN": -0.16, "r2SCAN_in_the_large_cell": -0.16}, "below_conduction_band_in_HSE06_eV": 3.02}, {"transition": "(+1/0)", "above_valence_band_eV": {"HSE06": 0.96, "r2SCAN": 0.57, "r2SCAN_in_the_large_cell": 0.55}, "below_conduction_band_in_HSE06_eV": 2.18}, {"transition": "(0/-1)", "above_valence_band_eV": {"HSE06": 2.05, "r2SCAN": 1.71, "r2SCAN_in_the_large_cell": 1.68}, "below_conduction_band_in_HSE06_eV": 1.09}]}}, "states": [{"method": "HSE06, with r²SCAN's change to the finer mesh in its energy", "charge": 2, "stable_for_fermi_levels_eV": null, "net_spin_μB": 0, "structure": "One H lies between the sites, with 1 N at 1.03 Å, 4 C at 1.91 to 2.14 Å and 3 Si at 2.24 to 2.27 Å. One N lies 0.76 Å from a 4-fold site of C, with 1 H at 1.03 Å, 1 C at 1.32 Å and 2 Si at 1.88 to 1.91 Å. Those two atoms are 1.03 Å apart. Of the host's other atoms, these have drawn apart: Si–C from 1.89 to 2.63 Å and Si–C from 1.89 to 2.62 Å.", "energy_eV": {"HSE06": -396.891}, "of_which_Kumagai_Oba_correction_eV": 0.812}, {"method": "HSE06, with r²SCAN's change to the finer mesh in its energy", "charge": 1, "stable_for_fermi_levels_eV": [0.0, 0.62], "net_spin_μB": 1, "structure": "One H lies between the sites, with 1 C at 1.09 Å. One N lies 0.70 Å from a 4-fold site of C, with 1 C at 1.34 Å and 2 Si at 1.75 to 1.77 Å. Those two atoms are 1.98 Å apart. Of the host's other atoms, these have drawn apart: C–Si from 1.88 to 2.72 Å. Its largest moments, in μB, are 0.47 on N and 0.16 on C.", "energy_eV": {"HSE06": -397.047}, "of_which_Kumagai_Oba_correction_eV": 0.234, "nearest_atoms": ["H -0.85 -0.49 -0.15", "N 0.85 0.49 0.15", "C -0.23 -0.13 0.67", "Si 2.09 1.21 1.17", "Si 0.49 0.28 -1.57", "C -1.25 -2.56 0.59", "C -2.84 0.19 0.59", "Si 0.27 -1.80 1.34", "Si -1.43 1.13 1.34", "Si -1.18 -2.47 -1.32", "Si -2.73 0.21 -1.32", "C 0.37 -1.55 -1.96", "C -1.15 1.10 -1.96", "C 2.01 1.16 -2.08", "Si -2.77 -1.60 1.22"], "next_state_found": {"method": "HSE06, with r²SCAN's change to the finer mesh in its energy", "higher_by_eV": {"HSE06": 0.16}, "net_spin_μB": 1, "structure": "One N lies 0.72 Å from a 4-fold site of C, with 1 C at 1.35 Å and 2 Si at 1.76 Å. One H lies between the sites, with 1 C at 1.09 Å. Those two atoms are 1.99 Å apart. Of the host's other atoms, these have drawn apart: Si–C from 1.88 to 2.49 Å and C–Si from 1.88 to 2.64 Å. Its largest moments, in μB, are 0.50 on N and 0.14 on C."}}, {"method": "HSE06, with r²SCAN's change to the finer mesh in its energy", "charge": 0, "stable_for_fermi_levels_eV": [0.62, 3.14], "net_spin_μB": 0, "structure": "One H lies between the sites, with 1 C at 1.09 Å. One N lies 0.76 Å from a 4-fold site of C, with 1 C at 1.40 Å and 2 Si at 1.69 to 1.70 Å. Those two atoms are 2.01 Å apart. Of the host's other atoms, these have drawn apart: C–Si from 1.88 to 2.68 Å.", "energy_eV": {"HSE06": -396.43}, "of_which_Kumagai_Oba_correction_eV": 0, "nearest_atoms": ["H -0.86 -0.50 -0.12", "N 0.86 0.50 0.12", "C -0.24 -0.14 0.70", "Si 0.48 0.28 -1.51", "Si 2.05 1.19 1.12", "Si 0.23 -1.78 1.32", "Si -1.43 1.09 1.32", "C -1.29 -2.59 0.59", "C -2.89 0.18 0.59", "Si -1.20 -2.48 -1.31", "Si -2.75 0.20 -1.31", "C 0.34 -1.55 -1.96", "C -1.18 1.08 -1.96", "C 1.99 1.16 -2.08", "Si -2.79 -1.61 1.21"]}, {"method": "HSE06, with r²SCAN's change to the finer mesh in its energy", "charge": -1, "stable_for_fermi_levels_eV": null, "net_spin_μB": 1, "structure": "One N lies 0.87 Å from a 4-fold site of C, with 1 C at 1.38 Å and 2 Si at 1.72 to 1.79 Å. One H lies between the sites, with 3 Si at 1.59 to 1.84 Å. Those two atoms are 3.36 Å apart. Of the host's other atoms, these have drawn apart: Si–C from 1.89 to 2.61 Å. Its largest moments, in μB, are 0.63 on C.", "energy_eV": {"HSE06": -391.541}, "of_which_Kumagai_Oba_correction_eV": 0.097}, {"method": "HSE06, with r²SCAN's change to the finer mesh in its energy", "charge": -2, "stable_for_fermi_levels_eV": null, "net_spin_μB": 0, "structure": "One H lies between the sites, with 4 Si at 1.72 to 1.98 Å. One N lies between the sites, with 1 C at 1.42 Å and 2 Si at 1.64 to 1.86 Å. Those two atoms are 2.29 Å apart. Of the host's other atoms, these have drawn apart: Si–C from 1.89 to 2.72 Å.", "energy_eV": {"HSE06": -389.418}, "of_which_Kumagai_Oba_correction_eV": 0.508}], "search": {"charges_tried": [-2, -1, 0, 1, 2, 3, 4], "r2SCAN_relaxations_in_the_small_cell": 466, "r2SCAN_relaxations_in_the_main_cell": 62, "HSE06_relaxations": 13}, "host_crystal": {"lattice": "relaxed in r²SCAN", "primitive_cell_Å": ["3.0775 0.0000 0.0000", "-1.5388 2.6652 0.0000", "0.0000 0.0000 10.0765"], "atoms_Å": ["Si 0.0000 0.0000 10.0762", "Si 0.0000 0.0000 5.0380", "Si 0.0000 1.7768 2.5194", "Si 1.5388 0.8884 7.5577", "C 0.0000 0.0000 1.8885", "C 0.0000 0.0000 6.9268", "C 0.0000 1.7768 4.4143", "C 1.5388 0.8884 9.4526"], "static_permittivity_in_r2SCAN_xx_yy_zz": [9.7, 9.7, 10.4], "supercells": {"small": {"atoms": 96, "nearest_image_Å": 10.7}, "main": {"atoms": 160, "nearest_image_Å": 12.3, "matrix": [[0, 4, 0], [2, -1, -1], [-5, -2, 0]], "k_point": [0.188, 0.145, 0.25]}, "large": {"atoms": 320, "nearest_image_Å": 15.9}}}, "notes_on_the_results": {"notes_with_values_in_HSE06_unless_they_name_another_method": ["In r²SCAN, at some Fermi levels, the atoms of N_i are lower as another defect of charge +3, which isn't counted. There: One N lies on a 4-fold site of C, with 4 Si at 1.82 to 1.93 Å. One C lies 0.66 Å from a 4-fold site of C, with 1 C at 1.26 Å and 2 Si at 1.88 Å. Those two atoms are 3.87 Å apart. Of the host's other atoms, these have drawn apart: Si–C from 1.88 to 2.61 Å and Si–C from 1.88 to 2.61 Å."]}, "run_times": ["search of many r²SCAN relaxations, four at a time, in the small cell, 11 runs (97 to 98 atoms): 750 to 1,687 s each on 16 vCPUs (AMD EPYC).", "r²SCAN relaxation, in the main cell, 63 runs: 28 to 125 s each on 8 vCPUs (AMD EPYC, Intel Xeon).", "HSE06 band edges, in the primitive cell (8 atoms): 8 s on 32 vCPUs (AMD EPYC).", "r²SCAN band edges, in the primitive cell, 2 runs (8 atoms): 6 to 10 s each on 32 vCPUs (AMD EPYC).", "HSE06 relaxation, in the main cell, 14 runs: 5 to 14 s each on one H100.", "r²SCAN single point, in the main cell on 2×2×2 k-points, 29 runs: 31 to 120 s each on 16 vCPUs (AMD EPYC, Intel Xeon).", "r²SCAN single point, in the main cell, 9 runs: 18 to 45 s each on 8 vCPUs (AMD EPYC).", "r²SCAN relaxation, in the large cell: 31 s on 32 vCPUs (AMD EPYC).", "r²SCAN relaxation, in the large cell, 3 runs: 5 to 6 s each on one H100."]}